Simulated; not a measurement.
{"formula": "Cu(C2SO4F3)2·4H2O", "space_group": "P-1", "property": "magnetic ground state among collinear orders", "method": {"name": "r²SCAN+rVV10", "program": "dft", "known_error": "On insulators without a U in our tests, it told rightly whether a magnet has a net moment or is an antiferromagnet in 124 of 135, missed measured ordered moments by 0.4 μB on average, and gave an order to 9 of 22 that really have none. Its competing phases and elements may have used any of our builds. Put on one zero, their energies agreed within 0.13 meV per atom in nine of ten, but about one magnetic run in fifty ended in another state."}, "notes": ["The moments are spins alone, and a site's is that within a sphere whose radius is about 0.4 of its atom's shortest bond.", "A label such as O3 counts that element's sites, in the structure's order.", "r²SCAN binds monovalent Cu in oxides too weakly against divalent Cu and the metal, by about 0.1 eV for each Cu atom in our test against measurement. So it makes Cu₂O unstable against CuO and Cu, though the real one is stable.", "Without a U, the gap in r²SCAN+rVV10 of a compound with moments on an open d shell can be several times too narrow."], "caution": "Some of these results are doubtful; see the notes after them.", "values": {"magnetic_order": "ferromagnetic", "kind_of_order_is_decided_in_this_method": false, "net_moment_μB_per_formula_unit": 1.0, "magnetisation_T": 0.034, "site_moments_μB": {"Cu": 0.72, "O3": 0.05}, "list_of_orders": [{"order": "spins opposed in none of the Cu–Cu pairs at 5.30 Å, all at 5.89 Å and none at 11.11 Å", "energy_meV_per_magnetic_atom": -0.1}, {"order": "spins opposed in none of the Cu–Cu pairs at 5.30 Å, all at 5.89 Å and all at 11.11 Å", "energy_meV_per_magnetic_atom": -0.1}, {"order": "parallel spins", "energy_meV_per_magnetic_atom": 0}, {"order": "spins opposed in none of the Cu–Cu pairs at 5.30 Å, none at 5.89 Å and all at 11.11 Å", "energy_meV_per_magnetic_atom": 0.0}, {"order": "spins opposed in all of the Cu–Cu pairs at 5.30 Å, none at 5.89 Å and none at 11.11 Å", "energy_meV_per_magnetic_atom": 0.0}]}, "structure": {"cell": {"a": 5.295, "b": 5.892, "c": 11.107, "alpha": 88.83, "beta": 84.39, "gamma": 88.04}, "sites": [["Cu", "1a", 0, 0, 0], ["H", "2i", 0.223, 0.2435, 0.1716], ["H", "2i", 0.3039, 0.0144, 0.2325], ["H", "2i", 0.2771, 0.6708, 1.0032], ["H", "2i", 0.4212, 0.8415, 0.9052], ["C", "2i", 0.0612, 0.3789, 0.8375], ["C", "2i", 0.2077, 0.4524, 0.7163], ["S", "2i", 0.2018, 0.2072, 0.6132], ["O", "2i", 0.0566, 0.8494, 0.3903], ["O", "2i", 0.149, 0.5298, 0.1342], ["O", "2i", 0.1744, 0.2181, 0.8889], ["O", "2i", 0.2548, 0.7767, 0.9351], ["O", "2i", 0.2908, 0.0891, 0.1548], ["O", "2i", 0.396, 0.0438, 0.6346], ["F", "2i", 0.0954, 0.631, 0.6648], ["F", "2i", 0.287, 0.3352, 0.4918], ["F", "2i", 0.451, 0.4949, 0.7257]], "relaxed_in": "r²SCAN+rVV10", "starting_structure": "a measured one from the Crystallography Open Database"}, "ground_state": {"method": "r²SCAN+rVV10", "program": "dft", "energy_above_hull_meV_per_atom": 184}, "notes_on_the_results": {"notes": ["By their coarse meshes of k-points, the list's energies can be several meV off.", "The lowest orders that were compared lie within 1 meV per magnetic atom of each other, so in this method the crystal would order only below about 10 K, if at all, unless other pairs of spins couple more strongly.", "Its volume ends 10% smaller and its cell's b ends 6% shorter than in the measured structure from which it began. The calculation leaves out thermal and zero-point expansion.", "The magnetic order is undecided, since the lowest states are too close to rank with confidence. One of them has opposed spins and no net moment, and the values are for another.", "No state is clearly lower than this one, of those found from nine collinear starts. The list's distances and energies, per Cu, are from rougher runs with fewer k-points, on the structure relaxed from parallel spins. With the full k-points, and relaxed only where that promised a gain, the best other state lies 0.1 meV per Cu lower. That is so slight that parallel spins are shown by convention. The gap depends on the order: in r²SCAN+rVV10 and on the same k-points, another state, with opposed spins and no net moment, has a gap that is 0.06 eV wider. The list leaves out further states, from 0.0 up."]}}